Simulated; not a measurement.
{"formula": "Pt2As", "space_group": "C2/m", "property": "Bader charges", "method": {"name": "r²SCAN, with Bader's analysis of the density", "program": "our DFT code", "known_error": "In our tests on over 100 crystals, our DFT code's and VASP's mean charges of an element differed by 0.01 e in the median, and by about 0.3 e at most, in perchlorates, where our DFT code's match a calculation with all the electrons."}, "notes": ["Sites are numbered by element in the order of the structure's list, and are given only where an element's atoms differ by 0.05 e or more.", "A Bader charge is not an oxidation state: in a salt it's usually smaller, and in an alloy it also counts how the atoms share the space.", "Our own script averages the atoms' charges, and gives any maximum of the density on a bond between two like atoms of a non-metal or metalloid to those atoms.", "Electrons between the atoms, as in an electride, count as an atom's unless the density has a maximum there.", "The values leave out spin–orbit coupling."], "structure": {"cell": {"a": 10.388, "b": 3.64, "c": 5.54, "beta": 108.85}, "sites": [["Pt", "4i", 0.0557, 0, 0.2742], ["Pt", "4i", 0.3639, 0, 0.3014], ["As", "4i", 0.3156, 0, 0.838]], "relaxed_in": "r²SCAN", "starting_structure": "a calculated one from the Alexandria database"}, "values": {"mean_charges_e": {"Pt": -0.23, "As": 0.46}, "charges_of_unlike_sites_e": {"Pt1": -0.2, "Pt2": -0.26}, "mean_basin_volumes_Å3": {"Pt": 17.7, "As": 14.2}}, "ground_state": {"method": "r²SCAN", "program": "our DFT code", "energy_above_hull_meV_per_atom": 86, "magnetic_order": "none"}, "notes_on_the_results": {"notes": ["The remaining notes are on the crystal's structure and ground state.", "Another structure of this formula, one from Alexandria in space group P6_3/mmc, lies 58 meV per atom below the crystal."]}, "run_times": {"this_property": ["Our DFT code, r²SCAN single point with Bader charges (6 atoms, 972 k-points): 54 s on 4 vCPUs (Intel Xeon)."]}}